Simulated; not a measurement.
{"formula": "VTe5", "space_group": "Cmcm", "property": "magnetic ground state among collinear orders", "method": {"name": "r²SCAN+rVV10", "program": "dft", "known_error": "On metals of V to Ni other than oxides and halides in our tests, it told rightly whether a magnet has a net moment or is an antiferromagnet in 82 of 96, made strong magnets' net moments 14% too large on average, and gave moments to 13 of 22 that have no magnetic order. Its competing phases and elements may have used one too. Put on one zero, their energies agreed within 0.13 meV per atom in nine of ten, but about one magnetic run in fifty ended in another state."}, "notes": ["The moments are spins alone, and a site's is that within a sphere whose radius is about 0.4 of its atom's shortest bond.", "A label such as Te1 counts that element's sites, in the structure's order.", "The values with spin–orbit coupling rest on a further run, with no atom moved and the spins started along c. All the others leave it out.", "r²SCAN+rVV10 can give a metal moments that are too large, or that the real one lacks, and can choose the wrong order."], "caution": "Some of these results are doubtful; see the notes after them.", "values": {"magnetic_order": "antiferromagnetic", "kind_of_order_is_decided_in_this_method": true, "net_moment_μB_per_formula_unit": 0.0, "site_moments_μB": {"V": [1.61, -1.61], "Te1": [0.06, -0.06], "Te2": [0.05, -0.05], "Te3": [0.09, -0.09]}, "with_spin_orbit": {"sizes_of_spin_moments_μB": {"V": 1.63}}, "without_it_on_the_same_k_points": {"sizes_of_spin_moments_μB": {"V": 1.62}}, "list_of_orders": [{"order": "the ground state's order (spins opposed in none of the V–V pairs at 3.93 Å, all at 7.23 Å and all at 7.45 Å)", "energy_meV_per_magnetic_atom": -9.7}, {"order": "spins opposed in none of the V–V pairs at 3.93 Å, all at 7.23 Å and none at 7.45 Å", "energy_meV_per_magnetic_atom": -9.5}, {"order": "spins opposed in none of the V–V pairs at 3.93 Å, half at 7.23 Å and all at 7.45 Å", "energy_meV_per_magnetic_atom": -7.5}, {"order": "spins opposed in none of the V–V pairs at 3.93 Å, half at 7.23 Å and none at 7.45 Å", "energy_meV_per_magnetic_atom": -6.1}, {"order": "parallel spins", "energy_meV_per_magnetic_atom": 0}, {"order": "spins opposed in all of the V–V pairs at 3.93 Å, half at 7.23 Å and half at 7.45 Å", "energy_meV_per_magnetic_atom": 14.9}]}, "structure": {"cell": {"a": 3.93, "b": 14.374, "c": 13.433}, "sites": [["V", "4c", 0, 0.1874, 0.25], ["Te", "4c", 0, 0.8297, 0.25], ["Te", "8f", 0, 0.2896, 0.0701], ["Te", "8f", 0, 0.4246, 0.6509]], "relaxed_in": "r²SCAN+rVV10", "starting_structure": "a calculated one from the Open Quantum Materials Database"}, "ground_state": {"method": "r²SCAN+rVV10", "program": "dft", "energy_above_hull_meV_per_atom": 73}, "notes_on_the_results": {"notes": ["By their coarse meshes of k-points, the list's energies can be several meV off.", "Spins are parallel out to 3.93 Å, and opposed in all of the V–V pairs at 7.23 Å and in all at 7.45 Å. The spins form (010) layers 1.8 to 5.4 Å apart, two up and two down.", "This is the lowest state found from eight collinear starts. The list's distances and energies, per V, are from rougher runs with fewer k-points, on the structure relaxed from parallel spins. With the two compared states relaxed and with the full k-points, this state lies 10.0 meV per V below parallel spins. The list leaves out further states, from −3.3 up."]}}